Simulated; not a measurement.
{"formula": "Ca2PtO4", "space_group": "Pbca", "property": "relaxed structure and formation energy", "method": {"name": "r²SCAN", "program": "our DFT code", "known_error": "On oxides and halides in our tests, it missed measured formation enthalpies by 0.07 eV per atom and volumes by 1% on average. Its competing phases and elements may have used any of our builds. Put on one zero, their energies agreed within 0.13 meV per atom in nine of ten, but about one magnetic run in fifty ended in another state."}, "notes": ["A learned potential took the relaxation's first steps, and DFT finished it. No distortion of lower symmetry was looked for, except any that an order of spins or orbitals brings, so the crystal may be unstable against one.", "The values with spin–orbit coupling rest on a further run, with no atom moved. All the others leave it out. In our tests on six compounds, our DFT code and VASP differed by 0.01 eV per atom on average in the coupling's effect on the formation energy.", "The hull is built from a list of measured and predicted phases of these elements, in the same method. Most of those were relaxed by a learned potential and then loosely by DFT, which in a few left the potential's cell as it was.", "In our tests the cohesive energies of 22 transition metals missed by 0.4 eV per atom on average, and a compound carries its elements' errors in proportion.", "A label such as O1 counts that element's sites, in the structure's order.", "The formation energy is relative to fcc Ca, fcc Pt and O₂ molecules.", "In our tests on compounds of Rh, Ir, Pd, Pt or Au with oxygen or a halogen, the gap in r²SCAN was typically 30 to 50% narrower than HSE06's, which may itself be too wide."], "structure": {"cell": {"a": 5.168, "b": 5.68, "c": 12.088}, "sites": [["Ca", "8c", -0.0039, 0.0764, 0.3471], ["Pt", "4a", 0, 0, 0], ["O", "8c", 0.0659, 0.0164, 0.8339], ["O", "8c", 0.181, 0.1937, 0.5357]], "relaxed_in": "r²SCAN", "before_relaxation": {"source": "a calculated one from the Alexandria database", "space_group": "Pbca", "cell": {"a": 5.323, "b": 5.715, "c": 12.121}, "sites": [["Ca", "8c", 0.0025, 0.0742, 0.3466], ["Pt", "4a", 0, 0, 0], ["O", "8c", 0.0757, 0.0219, 0.8332], ["O", "8c", 0.187, 0.1965, 0.5398]]}}, "values": {"formation_energy_eV_per_atom": -2.176, "energy_above_hull_meV_per_atom": 36, "cohesive_energy_eV_per_atom": 5.21, "band_gap_eV": 1.26, "gap_is_direct": true, "least_direct_gap_eV": 1.26, "density_g_per_cm3": 6.35, "volume_Å3_per_atom": 12.67, "magnetic_order": "none", "formation_energy_with_spin_orbit_eV_per_atom": -2.189, "band_gap_with_spin_orbit_eV": 1.18, "least_direct_gap_with_spin_orbit_eV": 1.18, "dimensions_of_bonding": 3, "is_polar": false, "nearest_neighbours_Å": {"Pt–O": 2.02, "Ca–O": 2.27}, "neighbours": {"Ca": "7 O (6 at 2.27 to 2.56 and 1 at 2.96 Å) [1 more O at 3.39 Å]", "Pt": "6 O (2 at 2.02, 2 at 2.03 and 2 at 2.04 Å) [PtO₆ octahedron, angles 84 to 96°]", "O1": "1 Pt at 2.04 Å and 4 Ca (3 at 2.27 to 2.35 and 1 at 2.96 Å)", "O2": "2 Pt at 2.02 and 2.03 Å (143° apart) and 3 Ca (1 at 2.28, 1 at 2.52 and 1 at 2.56 Å)"}, "shortest_distances_of_other_pairs_Å": {"Ca–Pt": 3.03, "Ca–Ca": 3.49, "Pt–Pt": 3.84}, "lowest_mixture_of_other_formulas": [{"formula": "CaPtO3", "space_group": "Cmcm", "share_of_atoms": 0.571, "formation_energy_eV_per_atom": -1.793, "structure_is_from": "the Materials Project"}, {"formula": "Ca6PtO8", "space_group": "Fm-3m", "share_of_atoms": 0.429, "formation_energy_eV_per_atom": -2.756, "structure_is_by_analogy": true}], "energy_above_that_mixture_meV_per_atom": 30}, "notes_on_the_results": {"notes": ["Through its 7 O, Ca shares faces with 2 Pt, edges with 5 Ca and 1 Pt, and corners with 8 Ca and 2 Pt. Through its 6 O, Pt shares faces with 4 Ca, edges with 2 Ca, and corners with 4 Ca and 4 Pt (Pt–O–Pt 143°).", "The crystal lies 36 meV per atom above another structure of this formula, one from OQMD in space group Pbam. That structure has a formation energy of −2.213 eV per atom and 12.5 Å³ per atom, and is listed with 14 atoms in its primitive cell. On its own mesh of k-points, that structure's gap is 1.5 eV in r²SCAN.", "No moments survive from a start with parallel spins.", "The band gap is direct, at Γ."]}, "run_times": {"relaxation_and_ground_state": ["The learned potential PET-MAD, first guess at the structure, which DFT may not use (28 atoms): 30 s on 4 vCPUs (AMD EPYC).", "Our DFT code, r²SCAN single point, 2 runs (28 atoms): 18 s (18 k-points) and 43 s (24 k-points, spin-polarised) on 4 vCPUs (Intel Xeon).", "Our DFT code, r²SCAN single point (28 atoms, 147 k-points): 7 s on 16 vCPUs (AMD EPYC).", "Our DFT code, r²SCAN relaxation (28 atoms, 24 k-points, 6 steps): 7 s on 16 vCPUs (AMD EPYC).", "Our DFT code, r²SCAN single point with band energies (28 atoms, 24 k-points, bands at 70 k-points): 18 s on 16 vCPUs (Intel Xeon).", "Our DFT code, r²SCAN single point with band energies (28 atoms, 24 k-points, bands at 4 k-points): 19 s on 4 vCPUs (Intel Xeon).", "Our DFT code, r²SCAN+SOC single point with band energies (28 atoms, 18 k-points, bands at 13 k-points): 13 s on 16 vCPUs (AMD EPYC).", "Together these used 19 vCPU-minutes."]}}